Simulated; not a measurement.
{"formula": "YMg6Zr", "space_group": "P4/mmm", "property": "magnetic ground state among collinear orders", "method": {"name": "r²SCAN", "program": "dft", "known_error": "On metals with no moment on V to Ni or in an f shell in our tests, it told rightly whether a magnet has a net moment or is an antiferromagnet in 4 of 7, gave moments to 7 of 18 that have no magnetic order, and made weak magnets' moments several times too large. Its competing phases and elements may have used any of our builds. Put on one zero, their energies agreed within 0.13 meV per atom in nine of ten, but about one magnetic run in fifty ended in another state."}, "notes": ["The moments are spins alone, and a site's is that within a sphere whose radius is about 0.4 of its atom's shortest bond.", "r²SCAN can give a metal moments that are too large, or that the real one lacks, and can choose the wrong order."], "caution": "Some of these results are doubtful; see the notes after them.", "values": {"magnetic_order": "antiferromagnetic", "kind_of_order_is_decided_in_this_method": true, "net_moment_μB_per_formula_unit": 0.0, "site_moments_μB": {"Y": [0.51, -0.51], "Zr": [1.09, -1.09]}, "list_of_orders": [{"order": "the ground state's order (spins opposed in all of the Y–Zr pairs at 4.51 Å and all of the Zr–Zr pairs at 4.59 Å)", "energy_meV_per_magnetic_atom": -186}, {"order": "spins opposed in half of the Zr–Zr pairs at 4.59 Å (no moment on Y and 0.7 μB on Zr)", "energy_meV_per_magnetic_atom": -15.4}, {"order": "spins opposed in all of the Zr–Zr pairs at 4.59 Å (no moment on Y and 0.8 μB on Zr)", "energy_meV_per_magnetic_atom": -9.0}, {"order": "parallel spins (no moment on Y and 0.7 μB on Zr)", "energy_meV_per_magnetic_atom": 0}]}, "structure": {"cell": {"a": 4.598, "c": 8.966}, "sites": [["Y", "1a", 0, 0, 0], ["Mg", "1c", 0.5, 0.5, 0], ["Mg", "1d", 0.5, 0.5, 0.5], ["Mg", "4i", 0, 0.5, 0.2594], ["Zr", "1b", 0, 0, 0.5]], "relaxed_in": "r²SCAN", "starting_structure": "a calculated one from the Alexandria database"}, "ground_state": {"method": "r²SCAN", "program": "dft", "energy_above_hull_meV_per_atom": 21}, "notes_on_the_results": {"notes": ["By their coarse meshes of k-points, the list's energies can be several meV off.", "Learned potentials relaxed some other structures of this formula and put them higher, and DFT didn't calculate them, so one may still be lower.", "Spins are opposed in all of the Zr–Zr pairs at 4.60 Å and in none at 6.50 Å. The spins form alternating (110) layers, 3.3 Å apart.", "This is the lowest state found from 13 collinear starts. The list's distances and energies, per Zr, are from rougher runs with fewer k-points, on the structure relaxed from parallel spins. With the two compared states relaxed and with the full k-points, this state lies 195 meV per Zr below parallel spins. The list leaves out further states, from +0.4 up."]}}